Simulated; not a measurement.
{"formula": "SnO2", "space_group": "P4_2/mnm", "property": "point defect", "of": {"defect": "Br on O's site"}, "method": {"name": "r²SCAN supercell at one k-point, searched from several starting structures in PBEsol, corrected for its size, and set against HSE06's band edges, with the energies of the states that are stable or nearly so from a larger supercell of 144 atoms", "program": "VASP 6.6.1, with our DFT code for the band edges and the permittivity, and pydefect 0.10.1 for the correction", "known_error": "This sort of defect wasn't checked systematically, but donors' levels deeper than 0.1 eV were 0.4 eV from measured ones on average, and anion vacancies' 0.6 eV; formation energies were 0.5 eV off for Schottky and Frenkel pairs, nearly all in halides, and a like calculation of neutral oxygen vacancies was 0.8 eV off; those tests had no larger supercell."}, "notes": ["Charges from +1 to −1 were calculated, in a supercell of 72 atoms whose images lie 9.5 Å apart. There, at one mean-value k-point, away from Γ, VASP relaxed ten defect structures with PBEsol, and then, with r²SCAN, the best at each charge that the defect held. A relaxation stops, often at its first step in the second functional, once it is predicted to gain under 4 meV more in the first or 8 meV in the second, and that gain is counted. One that runs out of steps may have up to 50 meV left. The size correction (after Kumagai and Oba) uses a static permittivity of 9.6 to 11.9 by axis.", "The remaining notes are on the crystal's structure and ground state.", "The gap of an oxide of Zn, Cd, In or tetravalent Sn in r²SCAN is often half the real one."], "caution": "Some of these results are doubtful; see the notes after them.", "structure": {"cell": {"a": 4.76, "c": 3.201}, "sites": [["Sn", "2a", 0, 0, 0], ["O", "4f", 0.3059, 0.3059, 0]], "relaxed_in": "r²SCAN", "starting_structure": "a measured one from the Crystallography Open Database"}, "values": {"host_band_gap_eV": 2.84, "stable_charges": [1, 0], "further_charges_may_be_stable": true, "transition_levels": [{"charges": "+1/0", "above_valence_band_eV": 2.81, "below_conduction_band_eV": 0.02, "kind": "shallow donor"}], "formation_energy_with_fermi_level_at_valence_band_top_eV": {"+1": 1.36, "0": 4.17}, "formation_energy_with_fermi_level_in_mid_gap_eV": 2.78, "growth_for_these_energies": {"favours_the_defect": "most", "chemical_potentials_from_elements_at_0_K_eV": {"Br": -1.25, "O": -2.8}, "in_equilibrium_with": ["solid SnBr₂ from the Materials Project"]}}, "ground_state": {"method": "r²SCAN", "program": "our DFT code", "energy_above_hull_meV_per_atom": 0, "magnetic_order": "none"}, "notes_on_the_results": {"notes": ["Aligned by the mean electrostatic potential, HSE06's valence-band top lies 0.90 eV below r²SCAN's, and its conduction-band bottom 0.15 eV above r²SCAN's, whose gap is 1.80 eV with the supercell's settings. These values leave out spin–orbit coupling, which hardly changes the ground state's gap. Unless it is said below, a deep level stays put while those edges move, so its depth changes by that edge's shift.", "With r²SCAN, VASP also relaxed the states that are stable or nearly so in a larger supercell, of 144 atoms whose images lie 13.5 Å apart, and corrected them likewise. That changed their energies by −0.05 eV at +1. The results include those changes, while the structures and any other state's energy are the first cell's. Counting from the valence-band top, the first cell alone gave (+1/0) shallow, about 0.025 eV from the conduction-band bottom by a hydrogen-like model.", "The level (+1/0) is shallow: no deeper state of its electron was found by a search that began in PBEsol, and a hydrogen-like model with a calculated band mass of 0.22 free-electron masses binds it by roughly 0.025 eV.", "At a charge of +1, it has 3 Sn at 2.42 to 2.48 Å and 5 O at 2.79 to 2.82 Å, where O had 3 Sn at 2.06 Å and 5 O at 2.61 to 2.92 Å, and lies 0.5 Å off the site.", "At a charge of −1 the extra electrons spread widely from each of the search's usual starting structures that settled in PBEsol, whose conduction band lies too low. So four distorted starting structures were relaxed again at a k-point where that band lies 1.65 eV higher. None gave a settled structure with those electrons localised in the gap. A DX centre isn't ruled out.", "Br₂ and O₂ are taken as no richer than at 1000 K and 1 bar, and all else is at 0 K. The supercell's shape and volume were held, and the strain around this Br reaches its images, so the formation energies may be too high or too low.", "Only the nearest neighbours are listed, so longer bonds may be left out. HSE06 often makes so wide a gap too narrow, by a few tenths of an eV or, in the widest, by over 2 eV, so levels may lie further from one edge or both than is given, and one just inside the true gap may be missed. The edges' error also passes into the formation energies of charged states, and of those with a shallow or localised carrier.", "The functionals r²SCAN, HSE06 and DD-RSH-CAM agree that this defect can turn positive (a donor level), and that it is stable at a charge of +1 and 0. A level counts here however deep it is, and needn't dope the crystal. Further charges may be stable in each. The one level that can be compared is (+1/0): r²SCAN, HSE06 and DD-RSH-CAM make it shallow by the same hydrogen-like model, and differ by under 1% of the gap. These results aren't independent: each hybrid starts from r²SCAN's structures and spins and tries no other charge, and r²SCAN takes HSE06's band edges."]}, "run_times": {"this_property": ["Our DFT code, r²SCAN single point (6 atoms, 175 k-points): 2 s on 4 vCPUs (AMD EPYC).", "Our DFT code, HSE06 single point (6 atoms, 175 k-points): 9 s on 16 vCPUs (AMD EPYC).", "Our DFT code, r²SCAN single point with band energies (6 atoms, 250 k-points, bands at 4 k-points): 5 s on 4 vCPUs (AMD EPYC).", "Our DFT code, r²SCAN DFPT Γ-point phonons, permittivity and Born charges with their ground state (6 atoms, 192 k-points, further k-points of its own for the field's response): 4 s on one H100 GPU.", "pydefect, finite-size charge corrections, 10 runs: 2 to 3 s each on 4 vCPUs, summing to 22 s.", "Its runs, timed or not, include those on the perfect crystal, and any on an element, but not those behind its hull of competing phases."]}}